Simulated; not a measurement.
{"formula": "Mg3Cu8Ga", "space_group": "R3m", "property": "relaxed structure and formation energy", "method": {"name": "r²SCAN", "program": "dft", "known_error": "On alloys and other crystals with few anions or none in our tests, it missed measured formation enthalpies by 0.05 eV per atom and volumes by 1.5% on average. Its competing phases and elements may have used any of our builds. Put on one zero, their energies agreed within 0.13 meV per atom in nine of ten, but about one magnetic run in fifty ended in another state."}, "notes": ["A learned potential took the relaxation's first steps, and DFT finished it. No distortion of lower symmetry was looked for, except any that an order of spins or orbitals brings, so the crystal may be unstable against one.", "The hull is built from a list of measured and predicted phases of these elements, in the same method. Most of those were relaxed by a learned potential and then loosely by DFT, which in a few left the potential's cell as it was.", "In our tests the cohesive energies of 22 transition metals missed by 0.4 eV per atom on average, and a compound carries its elements' errors in proportion.", "The states at the Fermi level are averaged over about 0.1 eV.", "A label such as Mg1 counts that element's sites, in the structure's order.", "The formation energy is relative to hcp Mg, fcc Cu and α-Ga.", "Our list of phases has no other structure of this formula, so none was compared."], "values": {"formation_energy_eV_per_atom": -0.104, "energy_above_hull_meV_per_atom": 46, "cohesive_energy_eV_per_atom": 3.37, "band_gap_eV": 0.0, "states_at_fermi_level_per_eV_per_atom": 0.42, "unenhanced_sommerfeld_coefficient_mJ_per_K2_per_mol_of_atoms": 0.99, "density_g_per_cm3": 6.56, "volume_Å3_per_atom": 13.72, "magnetic_order": "none", "dimensions_of_bonding": 3, "is_polar": true, "nearest_neighbours_Å": {"Cu–Cu": 2.44, "Mg–Cu": 2.82, "Cu–Ga": 2.84}, "neighbours": {"Mg1": "12 Cu (3 at 2.82, 3 at 2.85 and 6 at 2.88 Å), 3 Ga at 2.97 Å and 1 Mg at 3.03 Å", "Mg2": "12 Cu (9 at 2.86 and 3 at 2.88 Å) and 4 Mg (3 at 3.01 and 1 at 3.03 Å)", "Mg3": "12 Cu (6 at 2.84, 3 at 2.87 and 3 at 2.93 Å), 1 Ga at 2.96 Å and 3 Mg at 3.01 Å", "Cu1": "6 Cu at 2.44 Å, 3 Mg at 2.85 Å and 3 Ga at 2.86 Å [icosahedron]", "Cu2": "6 Cu at 2.45 Å and 6 Mg (3 at 2.86 and 3 at 2.87 Å) [icosahedron]", "Cu3": "6 Cu (5 at 2.44 and 1 at 2.45 Å), 1 Ga at 2.84 Å and 5 Mg (2 at 2.86, 2 at 2.88 and 1 at 2.93 Å) [icosahedron]", "Cu4": "6 Cu (5 at 2.44 and 1 at 2.45 Å), 4 Mg (1 at 2.82, 2 at 2.84 and 1 at 2.88 Å) and 2 Ga at 2.87 Å [icosahedron]", "Ga": "12 Cu (3 at 2.84, 3 at 2.86 and 6 at 2.87 Å) and 4 Mg (1 at 2.96 and 3 at 2.97 Å)"}, "lowest_mixture_of_other_formulas": [{"formula": "Mg2Cu3Ga", "space_group": "P6_3/mmc", "share_of_atoms": 0.5, "formation_energy_eV_per_atom": -0.238, "structure_is_from": "Alexandria"}, {"formula": "MgCu2", "space_group": "Fd-3m", "share_of_atoms": 0.25, "formation_energy_eV_per_atom": -0.126, "structure_is_from": "the Materials Project"}, {"formula": "Cu", "share_of_atoms": 0.25}], "energy_above_that_mixture_meV_per_atom": 46}, "structure": {"cell": {"a": 4.878, "c": 23.977}, "sites": [["Mg", "3a", 0, 0, 0], ["Mg", "3a", 0, 0, 0.1266], ["Mg", "3a", 0, 0, 0.5042], ["Cu", "3a", 0, 0, 0.3143], ["Cu", "3a", 0, 0, 0.8144], ["Cu", "9b", 0.1669, 0.8331, 0.3973], ["Cu", "9b", 0.1666, 0.8334, 0.898], ["Ga", "3a", 0, 0, 0.6275]], "relaxed_in": "r²SCAN", "before_relaxation": {"source": "a calculated one from the Alexandria database", "space_group": "R3m", "cell": {"a": 4.974, "c": 23.992}, "sites": [["Mg", "3a", 0, 0, 0], ["Mg", "3a", 0, 0, 0.127], ["Mg", "3a", 0, 0, 0.5046], ["Cu", "3a", 0, 0, 0.3146], ["Cu", "3a", 0, 0, 0.8145], ["Cu", "9b", 0.1667, 0.8333, 0.3974], ["Cu", "9b", 0.1666, 0.8334, 0.8982], ["Ga", "3a", 0, 0, 0.6274]]}}, "notes_on_the_results": {"notes": ["The relaxed crystal is itself among the listed phases, one from Alexandria.", "No lower state came from starting with parallel spins."]}, "run_times": {"relaxation_and_ground_state": ["The learned potential PET-MAD, first guess at the structure, which DFT may not use (12 atoms): 17 s on 4 vCPUs (AMD EPYC).", "r²SCAN single point, 5 runs (12 atoms): from 12 s (196 k-points, light settings) to 31 s (500 k-points) on 4 vCPUs (AMD EPYC), summing to 1.7 min.", "r²SCAN relaxation, 2 runs (12 atoms, 5 steps): 10 s (256 k-points) and 12 s (500 k-points) on 16 vCPUs (AMD EPYC).", "r²SCAN single point with band energies (12 atoms, 256 k-points, bands at 154 k-points): 17 s on 16 vCPUs (AMD EPYC).", "Together these used 18 vCPU-minutes."]}}